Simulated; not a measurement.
{"formula": "Ba8Au2In3", "space_group": "Cmmm", "property": "Bader charges", "method": {"name": "r²SCAN, with Bader's analysis of the density", "program": "our DFT code", "known_error": "In our tests on over 100 crystals, our DFT code's and VASP's mean charges of an element differed by 0.01 e in the median, and by about 0.3 e at most, in perchlorates, where our DFT code's match a calculation with all the electrons."}, "notes": ["Sites are numbered by element in the order of the structure's list, and are given only where an element's atoms differ by 0.05 e or more.", "A Bader charge is not an oxidation state: in a salt it's usually smaller, and in an alloy it also counts how the atoms share the space.", "Our own script averages the atoms' charges, and gives any maximum of the density on a bond between two like atoms of a non-metal or metalloid to those atoms.", "Electrons between the atoms, as in an electride, count as an atom's unless the density has a maximum there.", "The values leave out spin–orbit coupling."], "caution": "The crystal's structure or ground state is in some doubt; see the notes after the results.", "structure": {"cell": {"a": 9.964, "b": 17.747, "c": 6.12}, "sites": [["Ba", "4i", 0, 0.1865, 0], ["Ba", "4i", 0, 0.3961, 0], ["Ba", "8q", 0.2251, 0.122, 0.5], ["Au", "4j", 0, 0.2689, 0.5], ["In", "2c", 0.5, 0, 0.5], ["In", "4g", 0.1533, 0, 0]], "relaxed_in": "r²SCAN", "starting_structure": "a calculated one from the Alexandria database"}, "values": {"mean_charges_e": {"Ba": 0.99, "Au": -1.75, "In": -1.48}, "charges_of_unlike_sites_e": {"Ba1": 0.91, "Ba2": 0.96, "Ba3": 1.05}, "mean_basin_volumes_Å3": {"Ba": 35.6, "Au": 49.5, "In": 52.4}}, "ground_state": {"method": "r²SCAN", "program": "our DFT code", "energy_above_hull_meV_per_atom": 90, "magnetic_order": "none"}, "notes_on_the_results": {"notes": ["The remaining notes are on the crystal's structure and ground state.", "Started from a learned potential's guess instead, DFT relaxes the crystal into another form, with space group Cmmm and 43.11 Å³ per atom, which is 20 meV per atom lower, and which the energy above the hull doesn't count."]}, "run_times": {"this_property": ["Our DFT code, r²SCAN single point with Bader charges (13 atoms, 180 k-points): 32 s on 16 vCPUs (Intel Xeon)."]}}